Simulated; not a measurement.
{"formula": "KPaS2", "space_group": "R-3m", "property": "magnetic ground state among collinear orders", "method": {"name": "r²SCAN+rVV10", "program": "dft", "known_error": "On compounds of Ce, Yb and the actinides in our tests, it told rightly whether a magnet has a net moment or is an antiferromagnet in 29 of 41, and gave moments to 30 of 43 that have no magnetic order. Its competing phases and elements may have used any of our builds. Put on one zero, their energies agreed within 0.13 meV per atom in nine of ten, but about one magnetic run in fifty ended in another state."}, "notes": ["The moments are spins alone, and a site's is that within a sphere whose radius is about 0.4 of its atom's shortest bond.", "Few compounds of Pa have been made, so a missing competing phase is likelier than usual.", "A partly filled 5f shell has several states in r²SCAN, and a calculation can end in one that is up to 0.1 eV per atom above the lowest, with another gap and another ranking of the magnetic orders.", "The moments on protactinium are the spins alone, without the orbital moment, which opposes the spin and is usually as large or larger. The real moments on protactinium, and their order, may be quite different, or they may vanish.", "r²SCAN puts the filled 5f levels of protactinium too high and the empty ones too low, which can close a gap.", "r²SCAN+rVV10 can give a metal moments that are too large, or that the real one lacks, and can choose the wrong order."], "caution": "Some of these results are doubtful; see the notes after them.", "values": {"magnetic_order": "antiferromagnetic", "kind_of_order_is_decided_in_this_method": true, "net_moment_μB_per_formula_unit": 0.0, "site_moments_μB": {"Pa": [1.24, -1.24]}, "list_of_orders": [{"order": "the ground state's order (spins opposed in none of the Pa–Pa pairs at 3.97 Å and all at 7.81 Å)", "energy_meV_per_magnetic_atom": -5.0}, {"order": "parallel spins", "energy_meV_per_magnetic_atom": 0}, {"order": "spins opposed in half of the Pa–Pa pairs at 3.97 Å and half at 7.81 Å (0.9 μB on Pa)", "energy_meV_per_magnetic_atom": 84}, {"order": "spins opposed in all of the Pa–Pa pairs at 3.97 Å and none at 7.81 Å (1.0 μB on Pa)", "energy_meV_per_magnetic_atom": 98}]}, "structure": {"cell": {"a": 3.984, "c": 22.414}, "sites": [["K", "3a", 0, 0, 0], ["Pa", "3b", 0, 0, 0.5], ["S", "6c", 0, 0, 0.2378]], "relaxed_in": "r²SCAN+rVV10", "starting_structure": "a calculated one from the Open Quantum Materials Database"}, "ground_state": {"method": "r²SCAN+rVV10", "program": "dft", "energy_above_hull_meV_per_atom": 70}, "notes_on_the_results": {"notes": ["By their coarse meshes of k-points, the list's energies can be several meV off.", "Spins are parallel out to 6.90 Å, and opposed in all of the Pa–Pa pairs at 7.82 Å and in none at 7.97 Å. The spins form alternating (001) layers, 7.5 Å apart.", "This is the lowest state found from 17 collinear starts. The list's distances and energies, per Pa, are from rougher runs with fewer k-points, on one structure close to the final one. With the two compared states relaxed and with the full k-points, this state lies 5.5 meV per Pa below parallel spins. The list leaves out further states, from +99 up.", "The starting structure's symmetry leaves electrons in a partly filled degenerate level, so strains that split it were tried too, and led to this state. Parallel spins weren't found with the same distortion, so the small difference between the two may hold more than a coupling of the spins.", "Spin–orbit coupling, which the search of orders leaves out, splits an f shell's levels by itself, so the real crystal may gain nothing by distorting.", "A distortion to a lower symmetry strains the crystal by up to 1.1%, which is averaged out in the structure that is given.", "Its bands and formation energy have no values with spin–orbit coupling, since the further runs for that didn't find the crystal's magnetic state again.", "The sizes of their spin moments in μB with the coupling, and in brackets without it, are: Pa 1.15 (1.24)."]}}